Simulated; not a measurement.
{"formula": "Pd7InGe2", "space_group": "I4/mmm", "property": "relaxed structure and formation energy", "method": {"name": "r²SCAN", "program": "dft", "known_error": "On alloys and other crystals with few anions or none in our tests, it missed measured formation enthalpies by 0.05 eV per atom and volumes by 1.5% on average. Its competing phases and elements may have used any of our builds. Put on one zero, their energies agreed within 0.13 meV per atom in nine of ten, but about one magnetic run in fifty ended in another state."}, "notes": ["A learned potential took the relaxation's first steps, and DFT finished it. No distortion of lower symmetry was looked for, except any that an order of spins or orbitals brings, so the crystal may be unstable against one.", "The hull is built from a list of measured and predicted phases of these elements, in the same method. Most of those were relaxed by a learned potential and then loosely by DFT, which in a few left the potential's cell as it was.", "In our tests the cohesive energies of 22 transition metals missed by 0.4 eV per atom on average, and a compound carries its elements' errors in proportion.", "The states at the Fermi level are averaged over about 0.1 eV.", "A label such as Pd1 counts that element's sites, in the structure's order.", "The formation energy is relative to fcc Pd (ferromagnetic in r²SCAN, unlike the real metal; the moments lower that metal by about 10 meV per Pd atom), tetragonal In and diamond Ge.", "Our list of phases has no other structure of this formula, so none was compared."], "structure": {"cell": {"a": 4.037, "c": 19.862}, "sites": [["Pd", "2a", 0, 0, 0], ["Pd", "4d", 0, 0.5, 0.25], ["Pd", "8g", 0, 0.5, 0.1012], ["In", "2b", 0, 0, 0.5], ["Ge", "4e", 0, 0, 0.1733]], "relaxed_in": "r²SCAN", "before_relaxation": {"source": "a calculated one from the Alexandria database", "space_group": "I4/mmm", "cell": {"a": 4.077, "c": 20.033}, "sites": [["Pd", "2a", 0, 0, 0], ["Pd", "4d", 0, 0.5, 0.25], ["Pd", "8g", 0, 0.5, 0.1014], ["In", "2b", 0, 0, 0.5], ["Ge", "4e", 0, 0, 0.1735]]}}, "values": {"formation_energy_eV_per_atom": -0.508, "energy_above_hull_meV_per_atom": 15, "cohesive_energy_eV_per_atom": 4.39, "band_gap_eV": 0.0, "states_at_fermi_level_per_eV_per_atom": 0.3, "unenhanced_sommerfeld_coefficient_mJ_per_K2_per_mol_of_atoms": 0.7, "density_g_per_cm3": 10.31, "volume_Å3_per_atom": 16.18, "magnetic_order": "none", "dimensions_of_bonding": 3, "is_polar": false, "nearest_neighbours_Å": {"Pd–Ge": 2.47, "Pd–In": 2.85, "Pd–Pd": 2.85}, "neighbours": {"Pd1": "8 Pd at 2.85 Å and 4 In at 2.85 Å [cuboctahedron]", "Pd2": "4 Ge at 2.53 Å and 6 Pd (4 at 2.85 and 2 at 2.96 Å)", "Pd3": "2 Ge at 2.47 Å (109° apart), 7 Pd (6 at 2.85 and 1 at 2.96 Å) and 2 In at 2.85 Å", "In": "12 Pd at 2.85 Å [cuboctahedron]", "Ge": "8 Pd (4 at 2.47 and 4 at 2.53 Å) [cube]"}, "lowest_mixture_of_other_formulas": [{"formula": "Pd5InGe", "space_group": "P4/mmm", "share_of_atoms": 0.7, "formation_energy_eV_per_atom": -0.524, "structure_is_from": "Alexandria"}, {"formula": "Pd2Ge", "space_group": "P-62m", "share_of_atoms": 0.3, "formation_energy_eV_per_atom": -0.522, "structure_is_from": "the Materials Project"}], "energy_above_that_mixture_meV_per_atom": 15}, "notes_on_the_results": {"notes": ["The relaxed crystal is itself among the listed phases, one from Alexandria.", "No lower state came from starting with parallel spins."]}, "run_times": {"relaxation_and_ground_state": ["The learned potential PET-MAD, first guess at the structure, which DFT may not use (10 atoms): 12 s on 4 vCPUs (AMD EPYC).", "r²SCAN single point, 5 runs (10 atoms): from 9 s (243 k-points, light settings) to 17 s (576 k-points) on 4 vCPUs (AMD EPYC), summing to 66 s.", "r²SCAN relaxation (10 atoms, 243 k-points, 5 steps): 14 s on 4 vCPUs (AMD EPYC).", "r²SCAN single point with band energies (10 atoms, 288 k-points, bands at 157 k-points): 7 s on 16 vCPUs (AMD EPYC).", "Together these used 8.0 vCPU-minutes."]}}